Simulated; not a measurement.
{"formula": "C12H16Br2CuN4O4", "space_group": "P2_1/c", "property": "band gap", "method": {"name": "HSE06, without phonons or spin–orbit coupling", "program": "dft", "known_error": "In our tests on nine magnetic oxides of copper, HSE06's gap was always wider than the measured one, by 1.4 eV on average."}, "notes": ["The least direct gap is taken within one spin.", "Excitations within a partly filled d shell can absorb light far below this gap.", "Coordinates of k are in the reciprocal axes of the conventional cell.", "The remaining notes are on the crystal's structure and ground state.", "r²SCAN binds monovalent Cu in oxides too weakly against divalent Cu and the metal, by about 0.1 eV for each Cu atom in our test against measurement. So it makes Cu₂O unstable against CuO and Cu, though the real one is stable.", "r²SCAN+rVV10 can choose the wrong magnetic order, or give one to a crystal that really has none."], "caution": "The crystal's structure or ground state is in some doubt; see the notes after the results.", "structure": {"cell": {"a": 6.249, "b": 10.203, "c": 13.649, "beta": 110.45}, "sites": [["N", "4e", 0.2098, 0.1364, 0.0773], ["N", "4e", 0.2612, 0.6412, 0.9996], ["H", "4e", 0.0172, 0.0079, 0.7888], ["H", "4e", 0.126, 0.1392, 0.8432], ["H", "4e", 0.1445, 0.0484, 0.6343], ["H", "4e", 0.2042, 0.5591, 0.9556], ["H", "4e", 0.2543, 0.7093, 0.2725], ["H", "4e", 0.4298, 0.6446, 0.0461], ["H", "4e", 0.4401, 0.5753, 0.7662], ["H", "4e", 0.5078, 0.0285, 0.1217], ["Cu", "2a", 0, 0, 0], ["C", "4e", 0.1084, 0.2477, 0.5784], ["C", "4e", 0.1372, 0.7518, 0.4893], ["C", "4e", 0.2286, 0.1414, 0.6342], ["C", "4e", 0.4332, 0.1225, 0.1283], ["C", "4e", 0.4354, 0.7245, 0.314], ["C", "4e", 0.4606, 0.1565, 0.6897], ["O", "4e", 0.1191, 0.0451, 0.8543], ["O", "4e", 0.2198, 0.6478, 0.537], ["Br", "4e", 0.1785, 0.13, 0.3496]], "relaxed_in": "r²SCAN+rVV10", "starting_structure": "a measured one from the Crystallography Open Database"}, "values": {"band_gap_eV": 3.94, "gap_type": "between opposite spins", "valence_top_at": "Γ", "conduction_bottom_at": "zone-boundary point k = (0.5, 0.5, 0)", "least_direct_gap_eV": 3.98, "least_direct_gap_at": "zone-boundary point k = (0.5, 0.5, 0)", "sizes_of_the_largest_moments_within_atomic_spheres_μB": {"Cu": 0.76}}, "ground_state": {"method": "r²SCAN+rVV10", "program": "dft", "energy_above_hull_meV_per_atom": 173, "band_gap_eV": 1.75, "magnetic_order": "ferromagnetic", "kind_of_order_is_decided_in_this_method": false}, "notes_on_the_results": {"notes": ["The valence top is in the minority spin, and the conduction bottom in the other.", "The remaining notes are on the crystal's structure and ground state.", "Its volume ends 5% smaller than in the measured structure from which it began. The calculation leaves out thermal and zero-point expansion.", "The magnetic order is undecided, since the lowest states are too close to rank with confidence."]}, "run_times": {"this_property": ["HSE06 single point with band energies (78 atoms, 12 k-points, bands at 7 k-points, spin-polarised): 1.9 min on 32 vCPUs (Intel Xeon)."]}}